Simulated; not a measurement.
{"formula": "Co2RhCl8", "space_group": "C2/m", "property": "magnetic ground state among collinear orders", "method": {"name": "r²SCAN+U+rVV10 (U = 2.3 eV on Co)", "program": "dft", "known_error": "On oxides and halides with a U in our tests, it told rightly whether a magnet has a net moment or is an antiferromagnet in 158 of 184, missed measured ordered moments by 0.3 μB on average, and gave an order to 10 of 11 that really have none. Its competing phases and elements may have used any of our builds. Put on one zero, their energies agreed within 0.13 meV per atom in nine of ten, but about one magnetic run in fifty ended in another state."}, "notes": ["The moments are spins alone, and a site's is that within a sphere whose radius is about 0.4 of its atom's shortest bond. That holds only a third to three quarters of a 4d or 5d ion's spin.", "A label such as Cl3 counts that element's sites, in the structure's order.", "With a U, an order of the d orbitals can distort a crystal far more than it really does."], "caution": "Some of these results are doubtful; see the notes after them.", "values": {"magnetic_order": "antiferromagnetic", "kind_of_order_is_decided_in_this_method": false, "net_moment_μB_per_formula_unit": 0.0, "site_moments_μB": {"Co": [2.64, -2.64], "Rh": [0.41, -0.41], "Cl3": [0.1, -0.1], "Cl2": [0.06, -0.06], "Cl1": [0.05, -0.05]}, "list_of_orders": [{"order": "the ground state's order (spins opposed in none of the Co–Co pairs at 3.30 Å, none of the Co–Rh pairs at 3.56 Å and all of the Co–Co pairs at 5.66 Å)", "energy_meV_per_magnetic_atom": -15.4}, {"order": "spins opposed in none of the Co–Co pairs at 3.30 Å, half of the Co–Rh pairs at 3.56 Å and half of the Co–Co pairs at 5.66 Å", "energy_meV_per_magnetic_atom": -14.0}, {"order": "Co opposed to Rh (spins opposed in none of the Co–Co pairs at 3.30 Å, all of the Co–Rh pairs at 3.56 Å and none of the Co–Co pairs at 5.66 Å)", "energy_meV_per_magnetic_atom": -11.5}, {"order": "spins opposed in all of the Co–Co pairs at 3.30 Å, none of the Co–Rh pairs at 3.56 Å and half of the Co–Co pairs at 5.66 Å", "energy_meV_per_magnetic_atom": -5.5}, {"order": "parallel spins", "energy_meV_per_magnetic_atom": 0}]}, "structure": {"cell": {"a": 11.144, "b": 7.034, "c": 6.084, "beta": 91.33}, "sites": [["Co", "4h", 0, -0.264, 0.5], ["Rh", "2a", 0, 0, 0], ["Cl", "4i", 0.1177, 0, 0.685], ["Cl", "4i", 0.3728, 0, 0.348], ["Cl", "8j", 0.1162, 0.2335, 0.1672]], "relaxed_in": "r²SCAN+U+rVV10 (U = 2.3 eV on Co)", "starting_structure": "a calculated one from the Alexandria database"}, "ground_state": {"method": "r²SCAN+U+rVV10", "program": "dft", "energy_above_hull_meV_per_atom": 38}, "notes_on_the_results": {"notes": ["By their coarse meshes of k-points, the list's energies can be several meV off.", "The magnetic order is undecided, since the lowest states are too close to rank with confidence. One of them has a net moment of 5.0 μB per formula unit, and the values are for another. Spins are parallel out to 3.71 Å, and opposed in all of the Co–Co pairs at 5.58 Å and in none of the Co–Rh pairs at 6.00 Å. The spins form alternating (100) layers, 5.6 Å apart.", "This is the lowest state found from 14 collinear starts. The list's distances and energies, per Co or Rh atom, are from rougher runs with fewer k-points, on the structure relaxed from parallel spins. With the two compared states relaxed and with the full k-points, this state lies 17.7 meV per Co or Rh atom below parallel spins. The list leaves out further states, from −7.0 up.", "The electrons with a U may settle in several states, and this is the lowest that a search found in this cell. The orbitals with a U have less symmetry than the starting structure, and the atoms were free to follow.", "The crystal comes out as a metal with its U, which suits insulators: a U favours moments, and an order of charges or orbitals that would open a gap can be missed.", "The ground state leaves out spin–orbit coupling, which is strong on Rh, and can change or remove the moments, and with them the order and any gap."]}}